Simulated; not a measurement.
{"formula": "Bi", "space_group": "R-3m", "property": "relaxed structure and ground state", "method": {"name": "B3LYP", "program": "dft", "in_general": "The crystal is relaxed with density functional theory in a plane-wave PAW code, using B3LYP, a hybrid functional that was fitted to molecules, with a fifth of exact exchange, with spin. DFT starts from a learned potential's guess (PET-MAD or PET-OMat) where that lies near the starting structure, and from the starting structure too where the guess goes far. A few collinear magnetic orders are tried wherever a moment survives, and the relaxation keeps the starting symmetry unless such an order lowers it. All this is at 0 K, for perfectly ordered crystals, without zero-point energy, spin–orbit coupling, a Hubbard U or long-range dispersion forces. Here r²SCAN relaxes each crystal first and searches its magnetic orders. B3LYP then relaxes it again on a coarser k-mesh, and its energy is corrected to the usual mesh by the change that r²SCAN shows between the two. In HSE06, where we tested it, that leaves an error of about 2 meV per atom in an insulator, and up to 20 in a metal. Where both functionals give a crystal no moments and a gap of over 0.15 eV, and r²SCAN shows that the coarser mesh displaces its structure, that is corrected in the same way."}, "caution": "Some of these results are doubtful; see the notes after them.", "structure": {"cell": {"a": 4.534, "c": 14.143}, "sites": [["Bi", "6c", 0, 0, 0.2239]], "relaxed_in": "B3LYP", "starting_structure": "a measured one from the Crystallography Open Database", "before_relaxation": {"space_group": "R-3m", "cell": {"a": 4.546, "c": 11.862}, "sites": [["Bi", "6c", 0, 0, 0.2339]]}}, "values": {"volume_Å3_per_atom": 41.97, "density_g_per_cm3": 8.27, "formation_energy_eV_per_atom": 0.0, "magnetic_order": "none"}, "measured": ["Measured at 298 K: a = 4.546 Å and c = 11.862 Å (Schiferl and Barrett, Journal of Applied Crystallography, 1969; COD 9009658). The relaxed volume is 18.6% larger. In the measured cell, the relaxed fractional coordinates put every atom within 0.12 Å of its measured place."], "notes_on_the_results": {"notes": ["Relaxed Bi: space group R-3m, 2 atoms in the primitive cell, 41.97 Å³ per atom, 8.27 g/cm³", "Neighbours: Bi has 3 Bi at 3.08 Å [trigonal pyramid].", "The strongest bonds, judged by their lengths, form layers, and the shortest contact between those is Bi–Bi at 4.05 Å.", "Formation energy: 0.000 eV per atom, from rhombohedral Bi (space group R-3m).", "Magnetism: no moments.", "r²SCAN had relaxed the crystal to 36.80 Å³ per atom.", "Band gap (B3LYP): not settled. The run ends with no gap, but an unscreened hybrid keeps a slight overlap of bands that its start had, so a gap of a few tenths of an eV isn't ruled out."]}, "run_times": {"this_calculation": ["r²SCAN single point, 3 runs (2 atoms): from 3 s (675 k-points) to 7 s (2,700 k-points) on 4 vCPUs (AMD EPYC), summing to 15 s.", "r²SCAN relaxation (2 atoms, 11×11×11 k-mesh, 7 steps): 25 s on 4 vCPUs (AMD EPYC).", "r²SCAN relaxation (2 atoms, 15×15×15 k-mesh, 6 steps): 22 s on 16 vCPUs (Intel Xeon).", "B3LYP relaxation, 2 runs (2 atoms): 4.1 min (675 k-points, 7 steps) and 15 min (9×9×9 k-mesh, 12 steps) on 16 vCPUs.", "r²SCAN single point with band energies, 4 runs (2 atoms, 675 k-points): from 6 s (bands at 292 k-points) to 30 s (bands at 1,078 k-points) on 4 vCPUs, summing to 50 s.", "B3LYP single point (2 atoms, 196 k-points): 15 s on 16 vCPUs (Intel Xeon).", "B3LYP single point with band energies, 3 runs (2 atoms, 196 k-points): from 28 s (bands at 4 k-points) to 2.3 min (bands at 15 k-points) on 16 vCPUs, summing to 3.4 min.", "Together these used 6.3 vCPU-hours."]}}